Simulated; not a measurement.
{"material": "YCu₅ on GaN(10-10)", "family": "contacts to nitride semiconductors", "design": {"semiconductor": "GaN", "face": "(10-10)", "contact": "YCu5"}, "name": "YCu₅ on GaN(10-10)", "semiconductor": "GaN", "semiconductor_face": "(10-10)", "contact": "YCu5", "contact_structure": "relaxed from COD 2106139", "contact_space_group": "P6/mmm", "spin": "none, so any magnetic order is left out", "terminating_element": null, "segregated_element": null, "method": "Periodic cells of alternating semiconductor and contact, each with two interfaces and its own orientation of the contact, which takes the strain. The learned potential PET-MAD chose each cell's endings and arrangement. Our DFT code then relaxed all but the semiconductor's middle in r²SCAN (PAW, 480 eV). A barrier joins r²SCAN's Fermi level to the bulk's HSE06 band edges through the electrostatic potential in that middle, with spin–orbit coupling in the valence edge. It and the interface energy are means of the cell's two interfaces. The interface energy is against the bulk semiconductor and the strained contact, whose strain energy is the learned potential's, at the chemical potentials given, which are in the middle of any range that is left free, and against the pure element for any added atoms. That with no reservoir has each cell at the potentials that favour it least, of those that the two crystals allow. A relaxation has settled once its forces are under 0.12 eV/Å and the next step promises under 0.03 eV, or once they are under 0.35 eV/Å and two steps have gained under 0.03 eV.", "check_against_measurements": {"summary": "This method failed its comparison with measurements on such contacts. Against published electron barriers of 13 contacts on GaN and AlN, it was 1.16 eV off (root mean square), though studies of n-type and p-type layers differ by more than that among themselves. Within one study, the difference between two contacts was 1.00 eV off, which is worse than the 0.42 eV of predicting none. AlGaN₂, BN, most compounds and interface energies are unchecked. That comparison came before the search was made to favour stoichiometric faces, and a rerun of most of its cases was still worse than predicting none. The calculated gaps of GaN and AlN are 3.15 and 5.61 eV, against a measured 3.43 (Liu et al., MRS Proceedings) and 6.02 (Physical Review B 82, 075208, 2010). So these values are this method's, and aren't known to be a real contact's.", "properties": {}}, "notes": ["with one cell, the barrier is that of the arrangement found, and another search could give a different one", "every interface is clean and at 0 K; the search lets the outer 3 to 4 Å of each crystal mix, which for a reactive metal can take up most or all of the contact, as that may be only 11 Å thick", "the search is short and can miss the lowest arrangement, and the barriers have no image lowering or band bending", "the k-mesh is shifted to leave out the zone's centre, so states at a band's very edge aren't sampled; a negative barrier means that the Fermi level lies in the band, and its size is rough", "VASP supplied the band edges' small steps from the k-mesh to the true extrema, and the spin–orbit shift", "in choosing the cells, any more or less N than a stoichiometric face has was priced at whichever end of the semiconductor's range of chemical potentials favours it least"], "electron_barrier_eV": 1.03, "hole_barrier_eV": 2.13, "hse06_band_gap_eV": 3.15, "interface_energy_J_per_m2": 0.52, "interface_energy_with_no_reservoir_J_per_m2": 0.77, "values_are": "means over the cells", "cells_without_a_result": 0, "barrier_standard_error_eV": 0.27, "barrier_standard_error_is": "from the 0.27 eV by which such a contact's cells usually scatter", "chemical_potentials_against_the_elements_eV": {"Ga": -0.65, "N": -0.65, "Y": -0.6, "Cu": -0.12}, "cells": [{"contact_face": "(10-10)", "contact_strains_percent": [5.3, 4.0], "area_angstrom2": 66.2, "formula": "Cu48Ga68N68Y13", "electron_barrier_eV": 1.03, "hole_barrier_eV": 2.13, "interface_energy_J_per_m2": 0.52, "k_mesh": [6, 2, 1], "largest_force_eV_per_angstrom": 0.076, "relaxation_settled": true, "thickest_mixed_layer_angstrom": 1.0, "contact_atoms": 61, "contact_atoms_over_3.6_angstrom_from_the_semiconductors": 42, "structure_from_the_learned_potential": {"lattice_angstrom": [[0.0, 5.194, 0.0], [-12.754, 0.0, 0.0], [-3.965, 2.565, 38.589]], "species": ["Cu", "Cu", "Cu", "Cu", "Cu", "Cu", "Cu", "Cu", "Cu", "Cu", "Cu", "Cu", "Cu", "Cu", "Cu", "Y", "Y", "Y", "N", "Ga", "Ga", "Ga", "Ga", "N", "N", "N", "N", "N", "Ga", "Ga", "N", "N", "Ga", "Ga", "Ga", "Ga", "N", "N", "Ga", "Ga", "N", "N", "N", "N", "N", "N", "Ga", "Ga", "Ga", "Ga", "Ga", "N", "Ga", "N", "Ga", "N", "Ga", "N", "Ga", "N", "Ga", "N", "Ga", "N", "Ga", "N", "Ga", "N", "Ga", "N", "Ga", "N", "Ga", "N", "Ga", "N", "Ga", "N", "Ga", "N", "Ga", "N", "Ga", "N", "Ga", "N", "Ga", "N", "Ga", "N", "Ga", "N", "Ga", "N", "Ga", "N", "Ga", "N", "Ga", "N", "Ga", "N", "Ga", "N", "Ga", "N", "Ga", "N", "Ga", "N", "Ga", "N", "Ga", "N", "Ga", "Ga", "Ga", "Ga", "N", "N", "N", "N", "N", "N", "N", "Ga", "N", "Ga", "Ga", "Ga", "Ga", "Ga", "Ga", "N", "Ga", "N", "N", "N", "N", "N", "Ga", "Ga", "N", "N", "Ga", "Ga", "Ga", "N", "Ga", "Ga", "N", "N", "N", "Y", "Ga", "Y", "Y", "Y", "Cu", "Cu", "Cu", "Cu", "Cu", "Cu", "Cu", "Cu", "Cu", "Cu", "Cu", "Cu", "Cu", "Cu", "Cu", "Y", "Y", "Y", "Cu", "Cu", "Cu", "Cu", "Cu", "Cu", "Cu", "Cu", "Cu", "Cu", "Cu", "Cu", "Cu", "Cu", "Cu", "Y", "Y", "Y", "Cu", "Cu", "Cu"], "cartesian_positions_angstrom": [[-11.083, 2.979, -15.127], [-2.573, 2.96, -14.952], [-6.846, 2.967, -14.973], [-4.712, 1.659, -14.441], [-4.708, 4.241, -14.423], [-8.982, 1.655, -14.409], [-0.437, 1.645, -14.363], [-8.979, 4.242, -14.393], [-0.438, 4.234, -14.356], [-11.08, 0.282, -13.582], [-6.899, 0.318, -13.568], [-2.5, 0.31, -13.5], [-4.725, 0.38, -12.483], [-8.985, 0.385, -12.352], [-0.382, 0.375, -12.301], [-11.083, 2.864, -12.268], [-2.891, 2.9, -11.955], [-6.625, 2.908, -11.943], [-4.786, 3.16, -10.249], [-11.17, 5.229, -10.221], [-1.594, 5.209, -10.186], [-7.971, 5.207, -10.18], [-4.783, 5.195, -10.174], [-7.886, 3.218, -10.113], [-1.678, 3.223, -10.106], [-11.154, 3.255, -10.108], [-9.574, 0.649, -9.229], [-0.001, 0.653, -9.222], [-0.034, 2.61, -9.235], [-9.527, 2.608, -9.227], [-3.194, 0.623, -9.198], [-6.371, 0.62, -9.195], [-3.232, 2.572, -9.096], [-6.336, 2.567, -9.091], [-9.573, 5.19, -7.375], [-12.75, 5.19, -7.372], [-0.008, 3.233, -7.384], [-9.556, 3.233, -7.381], [-3.185, 5.187, -7.339], [-6.379, 5.186, -7.337], [-3.207, 3.233, -7.314], [-6.36, 3.233, -7.312], [-11.16, 0.64, -6.454], [-7.979, 0.637, -6.447], [-1.589, 0.638, -6.445], [-4.782, 0.635, -6.431], [-11.16, 2.599, -6.46], [-1.577, 2.594, -6.431], [-7.988, 2.593, -6.428], [-4.782, 2.584, -6.385], [-4.782, 0.0, -4.583], [-4.783, 3.243, -4.579], [-1.591, 0.001, -4.594], [-1.595, 3.239, -4.602], [-11.159, 0.001, -4.603], [-11.16, 3.236, -4.615], [-7.974, 0.001, -4.595], [-7.971, 3.239, -4.601], [-6.377, 2.599, -3.682], [-6.377, 0.642, -3.682], [-3.188, 2.599, -3.682], [-3.188, 0.642, -3.682], [0.0, 2.599, -3.682], [0.0, 0.642, -3.682], [-9.565, 2.599, -3.682], [-9.565, 0.642, -3.682], [-3.188, 0.002, -1.841], [-3.188, 3.239, -1.841], [0.0, 0.002, -1.841], [0.0, 3.239, -1.841], [-9.565, 0.002, -1.841], [-9.565, 3.239, -1.841], [-6.377, 0.002, -1.841], [-6.377, 3.239, -1.841], [-4.783, 2.599, -0.92], [-4.783, 0.642, -0.92], [-1.594, 2.599, -0.92], [-1.594, 0.642, -0.92], [-11.16, 2.599, -0.92], [-11.16, 0.642, -0.92], [-7.971, 2.599, -0.92], [-7.971, 0.642, -0.92], [-1.594, 0.002, 0.92], [-1.594, 3.239, 0.92], [-11.16, 0.002, 0.92], [-11.16, 3.239, 0.92], [-7.971, 0.002, 0.92], [-7.971, 3.239, 0.92], [-4.783, 0.002, 0.92], [-4.783, 3.239, 0.92], [-3.188, 2.599, 1.841], [-3.188, 0.642, 1.841], [0.0, 2.599, 1.841], [0.0, 0.642, 1.841], [-9.565, 2.599, 1.841], [-9.565, 0.642, 1.841], [-6.377, 2.599, 1.841], [-6.377, 0.642, 1.841], [0.0, 0.002, 3.682], [0.0, 3.239, 3.682], [-9.565, 0.002, 3.682], [-9.565, 3.239, 3.682], [-6.377, 0.002, 3.682], [-6.377, 3.239, 3.682], [-3.188, 0.002, 3.682], [-3.188, 3.239, 3.682], [-1.595, 2.6, 4.59], [-1.598, 0.646, 4.591], [-11.157, 2.602, 4.594], [-11.159, 0.646, 4.599], [-7.969, 2.6, 4.598], [-7.969, 0.644, 4.596], [-4.783, 2.6, 4.6], [-4.783, 0.642, 4.605], [-7.962, 5.194, 6.422], [-1.606, 5.198, 6.418], [-4.783, 5.193, 6.437], [-11.157, 5.203, 6.431], [-1.601, 3.244, 6.432], [-11.15, 3.246, 6.44], [-7.962, 3.24, 6.447], [-4.786, 3.237, 6.45], [-0.019, 0.657, 7.324], [-9.548, 0.648, 7.34], [-6.379, 0.638, 7.362], [-0.0, 2.612, 7.332], [-3.19, 0.643, 7.36], [-3.187, 2.6, 7.356], [-9.556, 2.606, 7.36], [-6.376, 2.596, 7.377], [-0.019, 5.221, 9.143], [-9.548, 5.205, 9.16], [-6.387, 5.173, 9.178], [-0.001, 3.275, 9.171], [-3.189, 5.186, 9.186], [-3.184, 3.237, 9.204], [-9.546, 3.255, 9.219], [-6.374, 3.219, 9.239], [-11.169, 0.709, 9.97], [-4.783, 0.623, 10.101], [-11.168, 2.66, 10.09], [-1.575, 2.644, 10.12], [-1.604, 0.686, 10.127], [-7.978, 0.634, 10.15], [-4.758, 2.583, 10.158], [-7.974, 2.602, 10.194], [-4.974, 5.106, 11.886], [-1.482, 3.353, 11.904], [-7.735, 5.153, 11.983], [-1.662, 0.08, 11.972], [-4.675, 3.178, 11.995], [-11.159, 3.083, 12.02], [-7.972, 3.213, 12.032], [-11.138, 0.249, 12.084], [-12.754, 2.948, 13.172], [-6.313, 2.554, 13.353], [-2.947, 2.774, 13.43], [-9.604, 2.95, 13.583], [-0.4, 0.589, 13.896], [-4.377, 0.304, 14.057], [-8.703, 0.4, 14.058], [-10.887, 0.309, 15.105], [-6.547, 0.119, 15.22], [-2.347, 0.185, 15.251], [-0.173, 4.109, 15.668], [-4.447, 4.132, 16.008], [-0.184, 1.624, 15.959], [-4.468, 1.556, 16.065], [-8.68, 4.247, 16.078], [-8.647, 1.576, 16.108], [-6.572, 2.907, 16.543], [-2.315, 2.897, 16.538], [-10.798, 2.912, 16.53], [-10.87, 0.318, 17.94], [-2.209, 0.307, 17.97], [-6.55, 0.302, 18.013], [-8.685, 2.921, 18.067], [-0.172, 2.986, 17.949], [-4.435, 2.887, 18.06], [-10.814, 2.924, 19.351], [-2.296, 2.912, 19.331], [-6.552, 2.905, 19.385], [-8.682, 4.222, 20.095], [-0.173, 4.234, 20.055], [-4.424, 4.216, 20.097], [-8.683, 1.625, 20.097], [-0.171, 1.65, 20.048], [-4.425, 1.613, 20.115], [-10.8, 0.338, 20.787], [-2.298, 0.34, 20.792], [-6.555, 0.326, 20.838], [-10.794, 2.93, 22.19], [-2.303, 2.937, 22.162], [-6.559, 2.923, 22.228], [-8.684, 0.328, 22.13], [-0.148, 0.334, 22.119], [-4.445, 0.31, 22.165]]}, "structure_relaxed_in_r2scan": {"lattice_angstrom": [[0.0, 5.194, 0.0], [-12.754, 0.0, 0.0], [-3.97, 2.544, 38.588]], "species": ["Cu", "Cu", "Cu", "Cu", "Cu", "Cu", "Cu", "Cu", "Cu", "Cu", "Cu", "Cu", "Cu", "Cu", "Cu", "Y", "Y", "Y", "N", "Ga", "Ga", "Ga", "Ga", "N", "N", "N", "N", "N", "Ga", "Ga", "N", "N", "Ga", "Ga", "Ga", "Ga", "N", "N", "Ga", "Ga", "N", "N", "N", "N", "N", "N", "Ga", "Ga", "Ga", "Ga", "Ga", "N", "Ga", "N", "Ga", "N", "Ga", "N", "Ga", "N", "Ga", "N", "Ga", "N", "Ga", "N", "Ga", "N", "Ga", "N", "Ga", "N", "Ga", "N", "Ga", "N", "Ga", "N", "Ga", "N", "Ga", "N", "Ga", "N", "Ga", "N", "Ga", "N", "Ga", "N", "Ga", "N", "Ga", "N", "Ga", "N", "Ga", "N", "Ga", "N", "Ga", "N", "Ga", "N", "Ga", "N", "Ga", "N", "Ga", "N", "Ga", "N", "Ga", "N", "Ga", "Ga", "Ga", "Ga", "N", "N", "N", "N", "N", "N", "N", "Ga", "N", "Ga", "Ga", "Ga", "Ga", "Ga", "Ga", "N", "Ga", "N", "N", "N", "N", "N", "Ga", "Ga", "N", "N", "Ga", "Ga", "Ga", "N", "Ga", "Ga", "N", "N", "N", "Y", "Ga", "Y", "Y", "Y", "Cu", "Cu", "Cu", "Cu", "Cu", "Cu", "Cu", "Cu", "Cu", "Cu", "Cu", "Cu", "Cu", "Cu", "Cu", "Y", "Y", "Y", "Cu", "Cu", "Cu", "Cu", "Cu", "Cu", "Cu", "Cu", "Cu", "Cu", "Cu", "Cu", "Cu", "Cu", "Cu", "Y", "Y", "Y", "Cu", "Cu", "Cu"], "cartesian_positions_angstrom": [[-11.085, 2.988, -15.112], [-2.574, 2.972, -14.962], [-6.835, 2.988, -14.983], [-4.71, 1.69, -14.419], [-4.705, 4.252, -14.396], [-8.97, 1.696, -14.367], [-0.435, 1.684, -14.338], [-8.973, 4.241, -14.347], [-0.438, 4.229, -14.322], [-11.083, 0.303, -13.568], [-6.881, 0.333, -13.605], [-2.51, 0.329, -13.548], [-4.721, 0.415, -12.463], [-8.967, 0.412, -12.331], [-0.399, 0.399, -12.281], [-11.055, 2.896, -12.277], [-2.864, 2.929, -11.986], [-6.676, 2.93, -11.987], [-4.784, 3.183, -10.228], [-11.172, 5.244, -10.232], [-1.583, 5.211, -10.171], [-7.983, 5.207, -10.159], [-4.78, 5.188, -10.159], [-7.889, 3.224, -10.108], [-1.676, 3.229, -10.105], [-11.155, 3.263, -10.11], [-9.581, 0.655, -9.211], [0.004, 0.658, -9.202], [-0.032, 2.616, -9.241], [-9.53, 2.613, -9.232], [-3.188, 0.631, -9.191], [-6.374, 0.629, -9.191], [-3.235, 2.579, -9.111], [-6.33, 2.576, -9.11], [-9.576, 5.192, -7.374], [-12.748, 5.191, -7.37], [-0.007, 3.237, -7.377], [-9.558, 3.237, -7.374], [-3.185, 5.189, -7.346], [-6.379, 5.188, -7.346], [-3.204, 3.237, -7.314], [-6.361, 3.236, -7.314], [-11.16, 0.641, -6.444], [-7.977, 0.638, -6.445], [-1.59, 0.639, -6.441], [-4.782, 0.637, -6.433], [-11.161, 2.598, -6.461], [-1.58, 2.594, -6.435], [-7.985, 2.593, -6.434], [-4.782, 2.587, -6.393], [-4.782, 0.0, -4.589], [-4.783, 3.242, -4.578], [-1.592, 0.001, -4.598], [-1.594, 3.238, -4.6], [-11.16, 0.0, -4.604], [-11.16, 3.236, -4.611], [-7.974, 0.001, -4.6], [-7.971, 3.238, -4.6], [-6.377, 2.599, -3.682], [-6.377, 0.642, -3.682], [-3.188, 2.599, -3.682], [-3.188, 0.642, -3.682], [0.0, 2.599, -3.682], [0.0, 0.642, -3.682], [-9.565, 2.599, -3.682], [-9.565, 0.642, -3.682], [-3.188, 0.002, -1.841], [-3.188, 3.239, -1.841], [0.0, 0.002, -1.841], [0.0, 3.239, -1.841], [-9.565, 0.002, -1.841], [-9.565, 3.239, -1.841], [-6.377, 0.002, -1.841], [-6.377, 3.239, -1.841], [-4.783, 2.599, -0.92], [-4.783, 0.642, -0.92], [-1.594, 2.599, -0.92], [-1.594, 0.642, -0.92], [-11.16, 2.599, -0.92], [-11.16, 0.642, -0.92], [-7.971, 2.599, -0.92], [-7.971, 0.642, -0.92], [-1.594, 0.002, 0.92], [-1.594, 3.239, 0.92], [-11.16, 0.002, 0.92], [-11.16, 3.239, 0.92], [-7.971, 0.002, 0.92], [-7.971, 3.239, 0.92], [-4.783, 0.002, 0.92], [-4.783, 3.239, 0.92], [-3.188, 2.599, 1.841], [-3.188, 0.642, 1.841], [0.0, 2.599, 1.841], [0.0, 0.642, 1.841], [-9.565, 2.599, 1.841], [-9.565, 0.642, 1.841], [-6.377, 2.599, 1.841], [-6.377, 0.642, 1.841], [0.0, 0.002, 3.682], [0.0, 3.239, 3.682], [-9.565, 0.002, 3.682], [-9.565, 3.239, 3.682], [-6.377, 0.002, 3.682], [-6.377, 3.239, 3.682], [-3.188, 0.002, 3.682], [-3.188, 3.239, 3.682], [-1.596, 2.6, 4.593], [-1.597, 0.647, 4.589], [-11.158, 2.602, 4.598], [-11.16, 0.646, 4.598], [-7.97, 2.6, 4.601], [-7.97, 0.645, 4.593], [-4.784, 2.6, 4.603], [-4.783, 0.644, 4.601], [-7.966, 5.197, 6.424], [-1.606, 5.201, 6.419], [-4.785, 5.197, 6.437], [-11.159, 5.205, 6.435], [-1.601, 3.248, 6.429], [-11.152, 3.248, 6.44], [-7.966, 3.242, 6.444], [-4.788, 3.241, 6.447], [-0.018, 0.66, 7.326], [-9.553, 0.651, 7.338], [-6.381, 0.645, 7.352], [-0.003, 2.613, 7.336], [-3.19, 0.65, 7.352], [-3.188, 2.606, 7.358], [-9.558, 2.606, 7.363], [-6.378, 2.601, 7.379], [-0.03, 5.222, 9.154], [-9.548, 5.204, 9.167], [-6.39, 5.187, 9.177], [-0.005, 3.275, 9.166], [-3.19, 5.2, 9.185], [-3.184, 3.252, 9.195], [-9.549, 3.254, 9.212], [-6.378, 3.233, 9.228], [-11.171, 0.694, 9.982], [-4.789, 0.637, 10.085], [-11.17, 2.644, 10.082], [-1.583, 2.652, 10.124], [-1.611, 0.693, 10.124], [-7.974, 0.642, 10.134], [-4.764, 2.597, 10.151], [-7.974, 2.608, 10.194], [-4.922, 5.144, 11.888], [-1.486, 3.374, 11.903], [-7.742, 5.174, 11.979], [-1.696, 0.104, 11.991], [-4.679, 3.198, 11.978], [-11.159, 3.046, 12.007], [-7.979, 3.225, 12.026], [-11.153, 0.216, 12.093], [-12.762, 2.907, 13.138], [-6.305, 2.587, 13.348], [-2.966, 2.761, 13.416], [-9.614, 2.912, 13.583], [-0.403, 0.604, 13.919], [-4.314, 0.297, 14.048], [-8.717, 0.381, 14.05], [-10.868, 0.277, 15.15], [-6.534, 0.101, 15.195], [-2.319, 0.132, 15.306], [-0.14, 4.056, 15.651], [-4.439, 4.113, 15.977], [-0.174, 1.554, 16.021], [-4.453, 1.547, 16.042], [-8.679, 4.24, 16.065], [-8.634, 1.549, 16.1], [-6.568, 2.904, 16.51], [-2.308, 2.876, 16.532], [-10.773, 2.881, 16.549], [-10.852, 0.287, 17.96], [-2.224, 0.288, 17.99], [-6.531, 0.302, 17.99], [-8.664, 2.909, 18.052], [-0.164, 2.974, 17.958], [-4.43, 2.882, 18.04], [-10.807, 2.901, 19.351], [-2.295, 2.898, 19.352], [-6.539, 2.908, 19.383], [-8.676, 4.215, 20.083], [-0.171, 4.226, 20.073], [-4.412, 4.206, 20.096], [-8.671, 1.615, 20.082], [-0.173, 1.639, 20.059], [-4.415, 1.602, 20.103], [-10.795, 0.337, 20.801], [-2.298, 0.326, 20.82], [-6.549, 0.314, 20.823], [-10.796, 2.928, 22.172], [-2.27, 2.922, 22.19], [-6.567, 2.915, 22.206], [-8.678, 0.325, 22.132], [-0.15, 0.332, 22.141], [-4.447, 0.307, 22.169]]}}], "notes_on_the_results": {"notes": ["the search could add or remove atoms at the chemical potentials given, as if from a reservoir, and the interface energy includes what that gained; had the two crystals been their only source, with pure elements left over, the same cells would give 0.77 J/m², or less if those elements reacted in turn"]}, "run_times": ["structure search with the learned potential PET-MAD (197 atoms): 1,101 s on 16 vCPUs (AMD EPYC).", "r²SCAN relaxation in our DFT code (197 atoms): 962 s on 16 vCPUs (Intel Xeon).", "r²SCAN single point in our DFT code (197 atoms): 2,798 s on 16 vCPUs (Intel Xeon)."]}